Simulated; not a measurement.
{"subject": "Segregation of W in place of Ru to the coincidence interface of RuAl(110) with O-terminated α-quartz SiO2(0001)", "series": ["Guests in place of Ru at the coincidence interface of RuAl(110) with O-terminated α-quartz SiO2(0001), in which the guest changes", "W in place of Ru at the interfaces of RuAl (CsCl type), in which the other material or the faces that meet changes"], "method": "Plane-wave PAW r²SCAN, at a cutoff of 540 eV, with no spin–orbit coupling, zero-point energy or entropy. The periodic cell has 234 sites and one guest for every 1.26 nm² of the interface, 8.4 Å from its images. Its size is fixed, and its second interface, whose atoms are held, is 13.8 Å away across the RuAl. The learned potential PET-MAD proposed forms at the interface from 70 starts. r²SCAN relaxed 8 of those forms, mostly the likeliest to be lowest. The perfect crystal, in a cell of 128 sites, was searched likewise. Throughout, the perfect crystal included, the guest replaces one Ru atom. It may prefer another sort of site, which isn't compared here. A guest beside a vacancy wasn't tried, and a large one may lie lower there. Nor was it tried on the sites of the SiO2 or inside that, where it may lie lower. Relaxations ran to 0.015 eV/Å, looser than the program's default, on 3 k-points with a Gaussian smearing of 0.25 eV. Each energy is a single point on 19 k-points, at a smearing of 0.15 eV, with a search for lower electronic states, extrapolated to no smearing. In those the program solves a few k-points and interpolates to the rest, which isn't its default, and the search's trials take a coarser mesh. The other cells' meshes are about as dense. The other methods are such single points on r²SCAN's lowest structures, scaled to their own volume of RuAl: PBEsol (510 eV, lengths × 0.9975) and RPBE (510 eV, lengths × 1.0131). Neighbours are an element's atoms up to 1.25 times as far as its nearest. A segregation energy is a form's energy less that of the guest's lowest form in the perfect crystal, so a negative one means that the interface binds it. Whether the guest would dissolve or precipitate isn't tested.", "known_errors": "In our tests on 6 cases at interfaces, twice the area moved the lowest segregation energy by 0.04 eV on average (8% of the mean size, and at most 0.11 eV), and the change in the work of separation by 0.07 eV on average (8% of the mean size, and at most 0.18 eV). Harder searches on other potentials found a form over 0.05 eV lower, in the bulk or at the interface, in none of 20 random cases, and on the faces in 4 of 20. None of those tests had a compound wire or SiO2. ", "lab_check": "Too few measurements could be compared to pass or fail our segregation energies at interfaces. Against the only one, a loosely measured enthalpy at Al's interface with Al₂O₃, r²SCAN bound the guest too weakly, by 57% of the measured size.", "clean_interface": {"method": "r²SCAN", "surface_cells_of_wire_and_partner": [10, 6], "angle_between_their_shortest_lattice_vectors_deg": 0.0, "wire_strain_percent": 0, "partner_principal_strains_percent": [1.1, -1.0], "wire_thickness_A": 13.8, "partner_thickness_A": 10.7, "wire_atoms_in_a_full_layer": 20, "wire_atoms_added_at_the_interface": 12, "wires_outer_layers": [{"atoms": 12, "spacing_from_the_partners_first_layer_A": 1.12}], "pairs_across_the_interface": {"Al-O": {"shortest_A": 1.73, "within_2.24_A": {"pairs_per_nm2": 15.1, "mean_A": 1.89}}, "Al-Si": {"shortest_A": 2.64, "within_2.78_A": {"pairs_per_nm2": 0.8, "mean_A": 2.64}}, "Ru-O": {"shortest_A": 2.17, "within_2.54_A": {"pairs_per_nm2": 1.6, "mean_A": 2.18}}, "Ru-Si": {"shortest_A": 3.04, "within_3.08_A": {"pairs_per_nm2": 0.8, "mean_A": 3.04}}}, "work_of_separation_J_m2": 6.27, "parted_face": "The faces keep the interface's own arrangement or number of atoms, so they aren't both perfect.", "work_of_adhesion_against_a_perfect_face_J_m2": 5.44, "work_of_parting_one_layer_within_the_wire_J_m2": 3.55, "bonds_that_the_partners_bare_face_formed_A": {"O-O": [1.61, 1.61, 1.61, 1.61, 1.61, 1.62]}, "partner": "Every layer of it has distorted, by 0.17 to 1.03 Å.", "doubts": ["Some of these results are doubtful; see the notes after them."], "found_by": "learned potentials' searches over translations and the number of the wire's formula units, with the lowest forms relaxed in r²SCAN. The orientation and termination were chosen, and the interface was kept sharp.", "antisites": "The clean interface already has Ru on sites of the crystal's Al (2.4 to 2.6 Å from the plane). Sites here are named by their atoms in the clean cell. So a guest or vacancy in such an atom's place is really on the other sublattice, and its binding includes that antisite's removal, while the other element in its place restores the crystal's order.", "notes_on_the_results": {"doubts": ["It has an electronic state 0.10 eV a cell below the one in which it was relaxed."]}}, "doubts": ["Some of these results are doubtful; see the notes after them."], "in_the_perfect_crystal": [{"form": "in place of Ru", "r²SCAN": {"site_without_the_guest": {"neighbours": "8 Al at a mean 2.58 Å and 6 Ru at a mean 2.98 Å", "Voronoi_volume_A3": 13.3}, "guest_to_neighbours_A": {"Ru": [2.63, 2.66, 2.75, 2.96, 3.02, 3.03], "Al": [2.67, 2.7, 2.73, 2.73, 2.76, 2.76, 2.79, 2.81]}, "guest_Voronoi_volume_A3": 14.3, "largest_move_of_the_host_A": 0.26, "guest_Bader_charge_e": -0.28}}], "at_the_interface": [{"form": "in place of Ru, 2.5 Å from the plane", "such_places_per_nm2": 0.79, "r²SCAN": {"site_without_the_guest": {"neighbours": "8 Ru at a mean 2.59 Å and 5 Al at a mean 3.13 Å", "Voronoi_volume_A3": 14.5}, "guest_to_neighbours_A": {"Ru": [2.42, 2.49, 2.54, 2.54, 2.62, 2.62, 2.69, 2.97], "Al": [2.94, 3.01, 3.02, 3.21, 3.31]}, "guest_Voronoi_volume_A3": 14.6, "largest_move_of_the_host_A": 0.25, "guest_Bader_charge_e": 0.9, "segregation_energy_eV": -2.56}}, {"form": "in place of Ru, 2.4 Å from the plane", "such_places_per_nm2": 0.79, "r²SCAN": {"site_without_the_guest": {"neighbours": "8 Ru at a mean 2.61 Å and 4 Al at a mean 3.00 Å", "Voronoi_volume_A3": 14.6}, "guest_to_neighbours_A": {"Ru": [2.47, 2.5, 2.51, 2.54, 2.61, 2.65, 2.72, 2.92], "Al": [2.88, 3.0, 3.05, 3.06, 3.33]}, "guest_Voronoi_volume_A3": 14.6, "largest_move_of_the_host_A": 0.18, "guest_Bader_charge_e": 0.88, "segregation_energy_eV": -2.35}}, {"form": "in place of Ru, 2.6 Å from the plane", "such_places_per_nm2": 0.79, "r²SCAN": {"site_without_the_guest": {"neighbours": "7 Ru at a mean 2.59 Å, 5 Al at a mean 2.97 Å and 2 O at a mean 3.45 Å", "Voronoi_volume_A3": 14.8}, "guest_to_neighbours_A": {"Ru": [2.43, 2.51, 2.51, 2.55, 2.59, 2.74, 2.85], "Al": [2.92, 2.96, 2.99, 3.08, 3.09], "O": [3.25, 3.91]}, "guest_Voronoi_volume_A3": 15.1, "largest_move_of_the_host_A": 0.3, "guest_Bader_charge_e": 0.78, "segregation_energy_eV": -2.28}}, {"form": "in place of Ru, 2.6 Å from the plane", "such_places_per_nm2": 0.79, "r²SCAN": {"site_without_the_guest": {"neighbours": "7 Ru at a mean 2.60 Å, 5 Al at a mean 2.93 Å and 2 O at a mean 3.56 Å", "Voronoi_volume_A3": 14.3}, "guest_to_neighbours_A": {"Ru": [2.44, 2.51, 2.53, 2.58, 2.61, 2.64, 2.9], "Al": [2.87, 2.92, 2.94, 2.95, 3.09]}, "guest_Voronoi_volume_A3": 14.7, "largest_move_of_the_host_A": 0.24, "guest_Bader_charge_e": 0.66, "segregation_energy_eV": -2.14}}, {"form": "in place of Ru, 2.4 Å from the plane", "such_places_per_nm2": 0.79, "r²SCAN": {"site_without_the_guest": {"neighbours": "7 Ru at a mean 2.76 Å and 5 Al at a mean 2.72 Å", "Voronoi_volume_A3": 14.3}, "guest_to_neighbours_A": {"Ru": [2.37, 2.49, 2.57, 2.81, 2.87], "Al": [2.69, 2.76, 2.83, 2.83, 2.87]}, "guest_Voronoi_volume_A3": 14.6, "largest_move_of_the_host_A": 0.1, "guest_Bader_charge_e": 0.24, "segregation_energy_eV": -1.33}}, {"form": "in place of Ru, 2.6 Å from the plane", "such_places_per_nm2": 0.79, "r²SCAN": {"site_without_the_guest": {"neighbours": "7 Ru at a mean 2.74 Å and 5 Al at a mean 2.61 Å", "Voronoi_volume_A3": 13.3}, "guest_to_neighbours_A": {"Ru": [2.37, 2.51, 2.54, 2.62, 2.72], "Al": [2.69, 2.69, 2.76, 2.76, 2.78]}, "guest_Voronoi_volume_A3": 13.7, "largest_move_of_the_host_A": 0.71, "guest_Bader_charge_e": 0.36, "segregation_energy_eV": -1.1}}, {"form": "in place of Ru, 0.8 Å from the plane (the roomiest site)", "such_places_per_nm2": 0.79, "r²SCAN": {"site_without_the_guest": {"neighbours": "1 O at a mean 2.17 Å, 3 Ru at a mean 2.59 Å and 5 Al at a mean 2.79 Å", "Voronoi_volume_A3": 15.2}, "guest_off_that_site_A": 0.39, "guest_to_neighbours_A": {"O": [1.91], "Ru": [2.4, 2.41, 2.51], "Al": [2.56, 2.72, 2.88]}, "guest_Voronoi_volume_A3": 14.2, "largest_move_of_the_host_A": 0.95, "guest_Bader_charge_e": 0.28, "segregation_energy_eV": -0.97}}, {"form": "in place of Ru, 2.6 Å from the plane (the tightest site)", "such_places_per_nm2": 0.79, "r²SCAN": {"site_without_the_guest": {"neighbours": "5 Al at a mean 2.58 Å and 8 Ru at a mean 2.82 Å", "Voronoi_volume_A3": 13.3}, "guest_to_neighbours_A": {"Ru": [2.47, 2.53, 2.62, 2.69, 2.79, 2.9], "Al": [2.67, 2.74, 2.74, 2.77, 2.8]}, "guest_Voronoi_volume_A3": 14.2, "largest_move_of_the_host_A": 0.77, "guest_Bader_charge_e": 0.05, "segregation_energy_eV": -0.28}}], "lowest_form": {"segregation_energy_eV": {"r²SCAN": -2.56, "PBEsol": -2.47, "RPBE": -2.35}, "agreement": "The methods agree on the sign. In r²SCAN, PBEsol and RPBE the interface binds the guest. They span 0.21 eV, or 8% of the largest."}, "cohesion": {"method": "The cell is parted between its two materials by 13 Å of vacuum, with a dipole correction, and relaxed. The change in the work of separation is the guest's energy on the faces less that in its lowest form at the interface (Rice and Wang's measure), so a positive one strengthens it and a negative one embrittles it. This is ideal brittle parting, with no plasticity, and it matters only as far as the guest gathers there. r²SCAN relaxed 3 of the potential's forms on the faces. The two materials stay joined at the cell's second interface.", "lab_check": "This sort missed its lab check, of the sign of a guest's effect on adhesion. With the guest in the lowest form that counted on either face, r²SCAN (in some cases r²SCAN+rVV10) had the right sign in 12 of 13 cases where it lowers a measured adhesion, and in 6 of 11 where it raises one (3 of 11 before we found values on oxides' faces unsound, and stopped counting them). With the guest kept on the wire's face those were 9 of 13 and 9 of 11. Most of the measurements are loose, and a bare face can be far more reactive than a real one.", "doubts": ["The bare oxygen-rich face is far more reactive than a real one, and the lowest way of pairing its oxygens wasn't searched for.", "Some of these results are doubtful; see the notes after them."], "with_the_guest_on_the_face_of_the_wire": {"form": "in place of Ru, 1.9 Å beneath the outermost plane of the face of RuAl", "r²SCAN": {"site_without_the_guest": {"neighbours": "8 Ru at a mean 2.61 Å and 5 Al at a mean 3.08 Å", "Voronoi_volume_A3": 14.6}, "guest_to_neighbours_A": {"Ru": [2.48, 2.52, 2.52, 2.58, 2.6, 2.6, 2.65, 2.93], "Al": [2.93, 2.93, 3.1, 3.1, 3.16]}, "guest_Voronoi_volume_A3": 14.7, "largest_move_of_the_host_A": 0.17, "guest_Bader_charge_e": 0.9, "change_in_work_function_eV": 0.01, "segregation_energy_eV": -2.33}, "change_in_work_of_separation_eV_per_guest": {"r²SCAN": 0.23, "PBEsol": 0.25, "RPBE": 0.22}, "at_this_coverage": {"r²SCAN": {"J_m2": 0.03, "percent_of_the_clean_work": 0.5}}, "agreement": "The methods agree on the sign. In r²SCAN, PBEsol and RPBE it raises the work of this parting, which may not be the easiest. They span 0.03 eV, or 12% of the largest."}, "with_the_guest_on_the_face_of_the_other_material": "No value is given. That parting may be the easier one.", "notes_on_the_results": {"doubts": ["In r²SCAN and RPBE, on the faces, the cell without the guest is magnetic, which may be an artefact.", "The clean RuAl parts more easily within itself, so this isn't where the joint would break, and its own atoms may also gain by staying on the other face.", "So its faces are metastable, and the value of a guest that disturbs them is unsure by up to about 1.3 eV."]}}, "structure": {"about": "The lowest form at the interface, relaxed in r²SCAN, in Å, from the guest outwards. The interface is normal to z.", "cell": [[0.0, 8.436, 0.0], [-14.914, 0.0, 0.0], [-0.48, -0.466, 24.499]], "atoms": "W 0.00 0.00 0.00; Ru 1.59 -0.15 1.82; Ru -1.37 2.07 0.22; Ru -1.39 0.00 -2.12; Ru -1.38 -2.13 0.01; Ru 1.61 2.06 -0.09; Ru 1.59 0.01 -2.08; Ru 1.73 -2.06 -0.08; Al 0.10 -2.16 2.00; Ru -2.97 -0.02 -0.03; Al 0.15 -2.11 -2.14; Al 0.11 2.11 -2.16; Al 0.37 2.21 2.29; Al 3.30 0.03 -0.02; O 0.44 0.80 3.43; O -1.07 -1.40 3.30; Al -2.66 -1.73 2.27; Al -3.16 1.48 2.09; Al -2.80 2.16 -2.11; Al -2.84 -2.13 -2.15; Ru 0.47 -4.20 0.16; Al 3.08 2.26 1.85; Al 0.17 0.01 -4.27; Si -0.35 -0.31 4.29; Al 3.16 2.11 -2.16; Al 3.17 -2.07 -2.20; Al 3.29 -2.11 2.07; Ru -1.30 4.04 1.82; O 1.96 2.80 3.20; O -3.56 -0.04 3.13; Ru -4.30 -2.11 0.12; Ru -4.33 0.04 -2.14; Ru -1.24 4.22 -2.01; Ru -4.39 2.14 -0.03; Ru -1.33 -2.09 -4.23; Ru -1.34 2.10 -4.23; Ru 1.69 4.22 -2.10; Ru 1.64 -2.12 -4.23; Ru 1.64 2.14 -4.23; Ru 4.61 0.04 -2.18; Ru 4.67 -2.09 -0.08; Al -2.94 4.21 -0.08; Al -2.84 0.01 -4.29; Ru 4.66 2.17 0.04; Ru 3.07 -4.17 0.02; Al 3.12 0.02 -4.29; O -2.65 -3.40 3.18; O -1.48 0.48 5.15; O 0.67 -1.08 5.30; O 3.28 -3.49 3.14; O 4.59 -1.34 3.19; Al -5.83 -0.02 0.00; O -4.03 2.76 3.26; Al 0.13 4.23 -4.26; O 1.24 -3.62 4.85; Al 6.18 0.14 -0.26; O -2.04 3.06 5.01; O 4.08 0.95 4.62; Si 2.48 4.04 4.14; Si -4.82 -0.38 4.16; Ru -4.33 -2.08 -4.23; Ru -4.31 2.12 -4.24; Si -1.46 1.87 5.97; Ru -4.31 4.24 -2.15; Al 6.01 -1.32 1.92; Ru -1.31 0.01 -6.38; Si -3.19 3.87 4.17; Al -5.83 -2.10 -2.12; Si 1.22 -2.44 5.98; Ru 1.62 0.02 -6.38; Al -5.53 2.96 2.03; Ru 4.61 4.23 -2.09; Al -2.79 4.24 -4.22; Al -5.84 2.17 -2.21; Si 5.16 -0.14 4.13; Ru 4.62 2.13 -4.26; Ru 4.63 -2.09 -4.29; Al 0.17 -2.10 -6.37; Al 0.14 2.13 -6.38; Al -6.00 -2.40 2.06; Al 3.17 4.24 -4.25; O 0.05 2.16 6.47; Al 6.13 -2.06 -2.21; Al 6.23 1.96 2.04; Al 6.14 2.13 -2.15; O -5.80 -1.41 3.46; O 6.24 0.35 2.98; O -4.14 -1.05 5.46; O 3.43 3.41 5.30; Al -5.88 -4.10 -0.24; Al -5.83 0.03 -4.33; Al -2.80 2.12 -6.36; Al -2.84 -2.09 -6.36; Si 3.80 1.96 5.88; O -2.20 -2.40 6.53; Al 3.10 -2.08 -6.38; O 2.58 1.41 6.79; O -5.68 0.91 4.67; O 2.72 -2.22 6.54; Al 3.16 2.11 -6.40; Al 6.14 -4.21 0.01; Al 6.13 0.02 -4.26; Ru -7.17 2.17 0.09; Ru -7.23 0.03 -2.19; Si -3.77 -2.45 6.15; O -4.10 -3.75 5.23; Ru -7.40 -2.02 0.08; Ru -4.31 0.02 -6.38; Ru -1.34 4.24 -6.35; O 0.27 -2.89 7.20; Ru 1.67 4.22 -6.34; O 6.34 3.05 3.39; O -2.37 1.64 7.27; Si 1.18 1.71 7.56; Ru 4.64 0.01 -6.37; O 5.90 -0.74 5.43; O -6.29 -4.07 2.98; Si -1.21 -2.64 7.79; Al -5.83 4.24 -4.24; O 0.76 0.34 8.33; Al 0.15 0.00 -8.53; Al 6.10 4.24 -4.30; O -4.83 2.28 6.73; Si -6.14 1.89 5.88; Ru -7.30 -2.09 -4.28; O 6.71 -3.09 4.64; O 5.16 2.07 6.74; Ru -4.32 4.23 -6.31; Ru -7.32 2.14 -4.29; Ru -7.38 4.26 -2.18; Ru -1.33 -2.12 -8.51; Al -2.76 0.02 -8.43; Al -5.82 -2.09 -6.37; Al -5.81 2.12 -6.38; Ru 1.63 2.12 -8.50; Ru 4.60 4.25 -6.39; Ru 1.65 -2.09 -8.54; Si 3.83 -2.64 7.65; O -1.21 -1.35 8.77; Si -3.84 1.78 7.90; Al 3.11 0.02 -8.43; Ru -1.35 2.21 -8.63; Si 6.41 -2.19 5.95; Al 6.08 2.14 -6.38; Al 6.14 -2.10 -6.41; O 5.27 -2.84 6.91; O -6.75 3.25 5.29; O -4.63 -2.62 7.49; O 1.33 2.90 8.64; Al 0.25 4.27 -8.37; Si -7.50 4.00 4.07; Si -0.21 -0.29 9.47; O -4.38 0.39 8.50; O -1.72 -3.94 8.60; O 3.90 -1.47 8.76; Ru -4.27 2.09 -8.49; Ru -4.36 -2.03 -8.54; Al -2.93 4.29 -8.36; Ru 4.59 -2.08 -8.51; Ru 7.58 0.02 -6.38; O 3.42 -4.01 8.41; Ru 4.65 2.11 -8.58; Al 3.12 4.23 -8.52; O -7.12 -2.00 6.76; O -7.23 1.24 6.87; Si 6.33 1.53 7.71; O -1.07 0.92 10.11; O -3.79 2.89 9.07; O 5.90 0.14 8.39; Al -5.88 0.06 -8.41; Si -6.16 -2.50 7.95; Al 6.13 0.01 -8.49; Si 2.32 3.87 9.47; Ru -7.31 4.23 -6.37; Si 4.86 -0.42 9.50; Al 0.28 1.84 -10.54; Ru -1.48 0.03 -10.60; O 0.59 -1.02 10.66; Al 0.12 -1.92 -10.56; O 1.55 -3.33 10.14; Ru 1.89 -0.04 -10.63; Si -2.75 3.95 9.71; O 4.00 0.79 10.13; Al -5.76 4.21 -8.39; Si -5.25 -0.26 9.70; Al -2.76 -2.22 -10.50; O -6.21 -1.43 9.16; Ru -1.35 4.09 -10.30; Al 3.07 2.41 -10.47; Al 6.05 4.26 -8.44; Al 3.14 -2.35 -10.54; Ru -4.36 -0.10 -10.38; O 6.55 2.61 8.90; Al -3.02 2.11 -10.79; O -3.63 -3.28 10.31; Ru -7.26 -2.14 -8.57; O -6.62 -3.96 8.44; Ru 4.54 0.10 -10.51; O 2.98 3.05 10.68; O -1.93 3.26 10.90; Ru 1.33 4.24 -10.68; Ru 7.56 2.15 -8.50; Si -1.35 1.84 11.40; O -4.23 -0.80 10.82; Si 1.16 -2.36 11.38; Al -5.78 2.08 -10.37; Si 3.69 1.78 11.36; Ru -4.34 4.24 -10.47; O -6.19 0.84 10.38; O 5.68 -1.07 10.72; Al 6.04 -1.93 -10.42; Si -3.73 -2.18 11.47; O -1.95 -1.57 -12.10; O -1.97 1.57 -12.15; Ru 4.82 4.22 -10.67; O 0.59 -2.68 -12.14; O 0.43 2.59 -12.18; O 6.36 -3.49 10.15; O 3.27 1.47 -12.00; O 2.84 -1.47 -12.11; Al -5.90 -2.16 -10.84; Al 6.20 2.03 -10.80; Si -7.56 3.83 9.57; O -4.31 -2.19 -11.84; Ru -7.23 -0.01 -10.57; O -4.55 2.48 -11.97; O -6.64 3.35 10.81; Si 6.21 -2.44 11.37; Si -6.31 1.95 11.52; O 4.95 2.32 12.21; O 5.62 -2.57 -12.05; Ru 7.63 4.20 -10.39; O -6.99 2.02 -11.86; O -7.37 -2.09 12.23"}, "notes_on_the_results": {"doubts": ["In r²SCAN, at the interface, the final single point has forces of up to 0.25 eV/Å, so the form may lie somewhat lower.", "In r²SCAN and RPBE, at the interface, the cell without the guest is magnetic, which may be an artefact."]}, "run_times": ["relaxations with the learned potential PET-MAD, which propose the guest's sites, 3 runs (128 to 234 atoms): 70 to 1,236 s each on 16 vCPUs (AMD EPYC, Intel Xeon).", "r²SCAN relaxation, 2 runs (128 atoms): 159 to 219 s each on 8 vCPUs (AMD EPYC, AMD EPYC 9755).", "r²SCAN single point, with a search for lower electronic states, in the DFT code, 11 runs (128 to 234 atoms): 33 to 268 s each on one H100.", "r²SCAN single point, with a search for lower electronic states, in the DFT code (128 atoms): 308 s on 16 vCPUs (AMD EPYC).", "PBEsol stresses of the perfect crystal, for its lattice, in the DFT code (2 atoms): 5 s on 16 vCPUs (AMD EPYC).", "PBEsol single point, with a search for lower electronic states, in the DFT code (128 atoms): 102 s on 16 vCPUs (AMD EPYC).", "PBEsol single point, with a search for lower electronic states, in the DFT code (128 atoms): 25 s on one H200.", "RPBE stresses of the perfect crystal, for its lattice, in the DFT code (2 atoms): 5 s on 16 vCPUs (AMD EPYC).", "RPBE single point, with a search for lower electronic states, in the DFT code (128 atoms): 229 s on 16 vCPUs (Intel Xeon).", "RPBE single point, with a search for lower electronic states, in the DFT code (128 atoms): 24 s on one H200.", "r²SCAN relaxation, 13 runs (234 atoms): 193 to 661 s each on 16 vCPUs (AMD EPYC, Intel Xeon).", "r²SCAN single point, with a search for lower electronic states, in the DFT code (234 atoms): 1,563 s on 32 vCPUs (AMD EPYC).", "PBEsol single point, with a search for lower electronic states, in the DFT code, 3 runs (234 atoms): 56 to 68 s each on one H100.", "PBEsol single point, with a search for lower electronic states, in the DFT code (234 atoms): 530 s on 32 vCPUs (Intel Xeon).", "RPBE single point, with a search for lower electronic states, in the DFT code, 3 runs (234 atoms): 73 to 77 s each on one H100.", "RPBE single point, with a search for lower electronic states, in the DFT code (234 atoms): 902 s on 32 vCPUs (AMD EPYC).", "r²SCAN relaxation, in which at least one calculation stopped for want of memory: 857 s on 16 vCPUs (AMD EPYC).", "r²SCAN relaxation (234 atoms): 1,301 s on 32 vCPUs (Intel Xeon).", "r²SCAN relaxation, 6 runs (234 atoms): 71 to 110 s each on one H100."]}